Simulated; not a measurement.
{"formula": "CaAl12O19", "space_group": "P6_3/mmc", "property": "lattice thermal conductivity", "of": {"temperature_K": 300}, "method": {"name": "harmonic phonons by finite displacements in r²SCAN", "program": "Our DFT code for the forces and phonopy 4.13 for the interpolation, with our own scripts for the force constants and sums", "known_error": "In our tests of r²SCAN, 11 of 136 crystals with a measured structure had an imaginary mode, and in 7 crystals whose lowest mode was at 20i to 73i cm⁻¹, VASP's lay within 9 cm⁻¹ of it."}, "notes": ["The remaining notes are on the crystal's structure and ground state.", "The gap in r²SCAN is typically 20 to 30% too narrow, by our tests."], "caution": "Some of these results are doubtful; see the notes after them.", "values": {"conductivity_W_per_m_K": null}, "structure": {"cell": {"a": 5.562, "c": 21.819}, "sites": [["Ca", "2c", "1/3", "2/3", 0.25], ["Al", "2a", 0, 0, 0], ["Al", "2b", 0, 0, 0.25], ["Al", "4f", "1/3", "2/3", 0.5283], ["Al", "4f", "1/3", "2/3", 0.6912], ["Al", "12k", 0.1683, 0.3366, 0.1095], ["O", "4e", 0, 0, 0.1501], ["O", "4f", "1/3", "2/3", 0.0546], ["O", "6h", 0.8184, 0.6368, 0.25], ["O", "12k", 0.155, 0.31, 0.5523], ["O", "12k", 0.4966, 0.9932, 0.1494]], "relaxed_in": "r²SCAN", "starting_structure": "a calculated one from the Materials Project"}, "ground_state": {"method": "r²SCAN", "program": "our DFT code", "energy_above_hull_meV_per_atom": 3, "magnetic_order": "none"}, "notes_on_the_results": {"notes": ["No conductivity was calculated, since the Boltzmann equation needs every phonon to be real.", "There are imaginary modes at 4 of the 4 wavevectors that were calculated. The lowest calculated mode is 98i cm⁻¹ at M. It has 93% of its kinetic energy on Al, and moves the atoms mostly along c. Al moves furthest. So the crystal would distort at 0 K, unless zero-point motion prevents it. Heat can make such a structure stable, which harmonic phonons can't show."]}, "run_times": {"this_property": ["Our DFT code, r²SCAN single point (64 atoms, 32 k-points): 38 s on 4 vCPUs (AMD EPYC).", "Our DFT code, r²SCAN single point, 100 runs: from 22 s (64 atoms, 32 k-points) to 76 s (128 atoms, 16 k-points) on 16 vCPUs (AMD EPYC), summing to 89 min.", "Our DFT code, r²SCAN DFPT permittivity and Born charges with their ground state (64 atoms, 32 k-points, 32-point k-mesh for the density and further k-points of its own for the field's response): 46 s on 16 vCPUs (AMD EPYC).", "phonopy, phonon spectrum and thermal properties from given force constants (64 atoms): 21 s on 4 vCPUs (AMD EPYC).", "phonopy, phonon density of states from given force constants (64 atoms): 8 s on 4 vCPUs (AMD EPYC).", "Together these used 24 vCPU-hours."]}}